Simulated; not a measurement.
{"formula": "Ti3Ni7", "space_group": "C2/m", "property": "plasma frequency and Fermi velocity", "method": {"name": "r²SCAN", "program": "The DFT code and BoltzTraP2 26.3.1", "known_error": "In our tests on 28 metals, its plasma frequencies missed the measured ones by 13% in the median and were mostly too high, most of all in the magnets Fe and FeSn, at 1.7 and 2.6 times the measured."}, "notes": ["BoltzTraP2 interpolated the bands from 3946 irreducible k-points. The sums over the Fermi surface are at 300 K, without spin–orbit coupling. The plasma frequency is Drude's, unscreened. All electrons are taken to have one mean free path λ, which isn't calculated. Correlations that make electrons heavier are left out."], "values": {"plasma_frequency_eV": 2.27, "rms_fermi_velocity_1e5_m_per_s": 1.95, "resistivity_times_mean_free_path_1e-16_ohm_m2": 23.6, "lowest_plasma_frequency_eV": 1.12, "highest_plasma_frequency_eV": 2.78, "resistivity_times_mean_free_path_along_best_axis_1e-16_ohm_m2": 15.4, "resistivity_times_mean_free_path_along_worst_axis_1e-16_ohm_m2": 63.5}, "structure": {"cell": {"a": 13.137, "b": 3.61, "c": 5.097, "beta": 102.72}, "sites": [["Ti", "2a", 0, 0, 0], ["Ti", "4i", 0.1934, 0, 0.6282], ["Ni", "2c", 0, 0, 0.5], ["Ni", "4i", 0.1989, 0, 0.1165], ["Ni", "4i", 0.4011, 0, 0.6919], ["Ni", "4i", 0.4026, 0, 0.1968]], "relaxed_in": "r²SCAN", "starting_structure": "a calculated one from the Alexandria database"}, "ground_state": {"method": "r²SCAN", "program": "dft", "energy_above_hull_meV_per_atom": 47, "magnetic_order": "none"}, "notes_on_the_results": {"notes": ["The plasma frequency is 2.78 eV at 5° from c, 2.54 along b and 1.12 at 5° from the normal to the bc plane, with a root mean square of 2.27. On their own k-mesh, these sums have 0.61 states per eV and atom at the Fermi level.", "The resistivity times λ is 15.4 × 10⁻¹⁶ Ω m² at 4° from c, 21.6 along b and 63.5 at 4° from the normal to the bc plane, with a harmonic mean of 23.6.", "The remaining notes are on the crystal's structure and ground state.", "Another structure of this formula, one built by analogy with a form of Hf₃Ni₇, in space group P-1, lies 5 meV per atom below the crystal."]}, "run_times": {"this_property": ["r²SCAN single point with band energies, 11 runs (10 atoms, 405 k-points): from 7 s (bands at 184 k-points) to 35 s (bands at 986 k-points) on 16 vCPUs, summing to 3.9 min.", "BoltzTraP2, band interpolation and Boltzmann transport, 3 runs (10 atoms, 5 bands): from 4 s (184 irreducible k-points) to 13 s (1,412 irreducible k-points) on 4 vCPUs (AMD EPYC), summing to 22 s.", "BoltzTraP2, band interpolation and Boltzmann transport (10 atoms, 5 bands, 3,946 irreducible k-points): 35 s on 32 vCPUs (Intel Xeon).", "Together these used 82 vCPU-minutes."]}}